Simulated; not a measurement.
{"series": "Y on W's site in different crystals", "what_changes": "the host, in order of its band gap", "about": "These values are gathered from the members' own records, and the series may have further members that aren't given here. A pair of members is compared in the methods that have both. The methods disagree on it if two put it in opposite orders, each by more than any stated margin, and it's otherwise too close to tell if one is within that margin. Signs are counted likewise. A percentage is null where the mean size is within the margin. Agreement between methods doesn't show that they're right.", "quantities": [{"quantity": "formation energy from the elements at 0 K, with the Fermi level in mid-gap, in eV", "methods_and_checks": ["The guest comes from its element at 0 K, and any atom that it replaces returns to its own, so no compound limits their chemical potentials. The Fermi level is in the middle of HSE06's gap, and each method has its own lowest charge there. The elements have r²SCAN's structures and magnetic orders in each method, but for weak moments and moves worth under 0.05 eV, and any change that r²SCAN found in a larger supercell is added in each. Unless it's noted otherwise, the r²SCAN and rev-vdW-DF2 values are VASP's, shifted by our DFT code's difference from it on single points in r²SCAN. The HSE06 value comes from the same code and supercells as its levels, with no dispersion forces. The rev-vdW-DF2 value comes from single points in VASP on r²SCAN's structures and spins, at each charge within 0.5 eV of the lowest in r²SCAN. HSE06's and rev-vdW-DF2's formation energies haven't been checked against measurements."], "members": [{"member": "WS2 (P6_3/mmc)", "note": "The charge in mid-gap is −1 in r²SCAN+rVV10, −2 in HSE06, −1 in rev-vdW-DF2. HSE06's value rests on elemental W and Y, and a hybrid is poorly suited to a metal with partly filled d bands.", "r²SCAN+rVV10": -0.09, "HSE06": -0.01, "rev-vdW-DF2": -0.02}, {"member": "WO3 (P2_1/c)", "note": "The shift of VASP's values is 0.45 eV upwards.", "r²SCAN": 2.13, "rev-vdW-DF2": 2.09}]}]}